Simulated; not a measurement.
{"material": "ZrPtAl", "space_group": "P-62c (190)", "method": "Plane-wave PAW DFT in our DFT code, on a perfect, fully ordered crystal, which may really be disordered, or stable only at another pressure or temperature. The main method, r²SCAN, relaxed it at 0 K within its space group, and searched its primitive cell for a lower electronic or magnetic state. Its Fermi surface is in r²SCAN, PBEsol, LAK (the meta-GGA of Lebeda, Aschebrock and Kümmel), HSE06 and r²SCAN with spin–orbit coupling, all from that structure and any moments, with no further search. Spin–orbit coupling is left out unless it's named. The interpolated bands were cut into sheets at a row of energies, for a thermal mean at 295 K, and Chambers's formula was summed over the electrons' semiclassical orbits on them, without magnetic breakdown. Except in any section on phonons, the scattering isn't calculated. Every state is assumed to have either the same mean free path λ or the same relaxation time, whose size then cancels from the weak-field Hall coefficient. In PBEsol and r²SCAN with spin–orbit coupling the sheets are the program's coarser ones, since the run with the usual ones failed. The Hall tensors for assumed scattering in PBEsol and r²SCAN with spin–orbit coupling, at 295 K, and any bands' parts of them, come instead from further runs, in which our own code summed the weak-field limit of Chambers's formula over the sheets' triangles, with no orbits. Those sheets were cut at the usual accuracy.", "definitions": "The Hall tensor R is that of E = (R B) × J, and is negative for electrons. Its mean is a third of its trace. The Hall density is 1/|eR|, from that mean, and counts the carriers only for a single round pocket. ρλ is the resistivity times an equal path, and its mean is that of the mean conductivity. The Hall mobility is the size of the mean R over the mean resistivity, so in an anisotropic metal it mixes directions. It's left out where the anisotropy is extreme, or puts it above the mobility for every choice of axes. The ballistic conductance is per area of the named plane. x lies along a, y in the plane of a and b, and z at right angles to both.", "tests": "Our tests, as shares of a Hall tensor's largest component (or of 0.5e-10 m³/C, if that is more), for assumed scattering: in the main method, finer meshes and sheets moved about 4,000 metals' tensors at 0 K by a median 0.3%, about one in 100 by over 10%, and the worst by 56%. Our own sum over the triangles stands in for the orbits where the usual sheets failed, where ρλ differs over tenfold between directions, or where the tensors at 0 and 295 K lie very far apart. In PBEsol, VASP with BoltzTraP2 repeated 131 cells of up to 8 atoms within a median 2.5% for equal paths and 5% for equal times, though a tenth were over about 20% off, and the worst 73%. The finer settings moved the mean transverse magnetoresistance at 100 T nm by a median 0.3% of itself and up to 20%, where it's over 0.001%. HSE06's k-mesh is twice as coarse as the others', and neither it nor the phonons' meshes were tested.", "lab_check": "Our Hall coefficients missed their lab check, which was fixed beforehand for equal paths. In 15 nonmagnetic compounds at room temperature, two of them silicides and none an aluminide, the main method's differed from the measured ones by a median 59%, with one sign wrong, and 5 of 14 elements' signs were wrong too. For equal times the compounds' differed by 57%, with no sign wrong. With the phonons' own scattering they differed by 39%, with no sign wrong, in the 14 that gave a value. Most of the measurements are of films or were read off figures, and three doubtful ones were left out. Other studies of three of our worst misses, which we looked for only afterwards, differ from those used by up to tenfold and lie nearer to ours, so these figures may overstate our errors up to twofold.", "doubts": ["Some of these results are doubtful; see the notes after them."], "with_the_phonons'_scattering": "Its phonons weren't calculated, so its stability is unchecked too.", "Hall_coefficient_at_295_K_for_assumed_scattering_1e-10_m3_C": {"r²SCAN": {"equal_mean_free_paths": {"field along a": 5.23, "field along c": 9.67, "mean": 6.71}, "equal_relaxation_times": {"field along a": 0.247, "field along c": 21.8, "mean": 7.44}}, "PBEsol": {"equal_mean_free_paths": {"field along a": 5.2, "field along c": 5.56, "mean": 5.32}, "equal_relaxation_times": {"field along a": 0.19, "field along c": 11.2, "mean": 3.86}}, "LAK": {"equal_mean_free_paths": {"field along a": 5.03, "field along c": 15.0, "mean": 8.35}, "equal_relaxation_times": {"field along a": 0.732, "field along c": 31.7, "mean": 11.1}}, "HSE06": {"equal_mean_free_paths": {"field along a": 4.72, "field along c": 14.5, "mean": 7.97}, "equal_relaxation_times": {"field along a": -1.32, "field along c": 27.9, "mean": 8.42}}, "r²SCAN with spin–orbit coupling": {"equal_mean_free_paths": {"field along a": 2.26, "field along c": 17.2, "mean": 7.24}, "equal_relaxation_times": {"field along a": -6.11, "field along c": 19.0, "mean": 2.25}}}, "its_mean_for_equal_paths": {"sign": "All 5 methods with a value have it positive, though they share that assumption.", "range_across_methods_1e-10_m3_C": 3.03, "as_percent_of_their_mean_size": 43.0}, "from_that_mean": {"r²SCAN": {"sign": "as of holes", "Hall_density_1e22_per_cm3": 0.93, "Hall_density_per_atom": 0.165, "Hall_mobility_for_each_nm_of_path_cm2_V_s": 2.83}, "PBEsol": {"sign": "as of holes", "Hall_density_1e22_per_cm3": 1.17, "Hall_density_per_atom": 0.208, "Hall_mobility_for_each_nm_of_path_cm2_V_s": 2.32}, "LAK": {"sign": "as of holes", "Hall_density_1e22_per_cm3": 0.748, "Hall_density_per_atom": 0.133, "Hall_mobility_for_each_nm_of_path_cm2_V_s": 3.42}, "HSE06": {"sign": "as of holes", "Hall_density_1e22_per_cm3": 0.783, "Hall_density_per_atom": 0.139, "Hall_mobility_for_each_nm_of_path_cm2_V_s": 2.87}, "r²SCAN with spin–orbit coupling": {"sign": "as of holes", "Hall_density_1e22_per_cm3": 0.862, "Hall_density_per_atom": 0.153, "Hall_mobility_for_each_nm_of_path_cm2_V_s": 2.05}}, "by_band_in_r²SCAN_for_equal_paths": {"about": "The bands near the Fermi level, upwards in energy, but for those with next to no part. Two that a screw axis sticks together on a face of the zone count as one.", "bands": [{"percent_of_the_conductivity": 0.0, "part_of_the_mean_Hall_coefficient_1e-10_m3_C": 0.006}, {"percent_of_the_conductivity": 0.1, "part_of_the_mean_Hall_coefficient_1e-10_m3_C": 0.092}, {"percent_of_the_conductivity": 3.2, "part_of_the_mean_Hall_coefficient_1e-10_m3_C": 3.2}, {"percent_of_the_conductivity": 47.9, "part_of_the_mean_Hall_coefficient_1e-10_m3_C": 4.99}, {"percent_of_the_conductivity": 48.8, "part_of_the_mean_Hall_coefficient_1e-10_m3_C": -1.58}]}, "magnetoresistance": {"about": "The rise of the resistivity in a field, in % and to no finer than 0.001, for equal paths. It depends only on the field times the path. A mean is over fields and currents along x, y and z. These values have no lab check.", "transverse_mean": {"r²SCAN": {"100 T nm": 2.1, "1000 T nm": 68.0}, "PBEsol": {"100 T nm": 2.2, "1000 T nm": 72.0}, "LAK": {"100 T nm": 1.9, "1000 T nm": 60.0}, "HSE06": {"100 T nm": 2.0, "1000 T nm": 66.0}, "r²SCAN with spin–orbit coupling": {"100 T nm": 2.6, "1000 T nm": 75.0}}, "longitudinal_mean": {"r²SCAN": {"100 T nm": 1.0, "1000 T nm": 22.0}, "PBEsol": {"100 T nm": 1.1, "1000 T nm": 24.0}, "LAK": {"100 T nm": 0.94, "1000 T nm": 17.0}, "HSE06": {"100 T nm": 0.79, "1000 T nm": 15.0}, "r²SCAN with spin–orbit coupling": {"100 T nm": 0.91, "1000 T nm": 16.0}}, "in_r²SCAN_at_100_T_nm": {"field along x": {"current along x": 1.4, "current along y": 2.8, "current along z": 1.7}, "field along y": {"current along x": 2.9, "current along y": 1.4, "current along z": 1.7}, "field along z": {"current along x": 1.6, "current along y": 1.6, "current along z": 0.28}}}, "Fermi_surface": {"r²SCAN": {"rho_lambda_1e-16_ohm_m2": {"along a": 44.7, "along c": 12.2, "mean": 23.7}, "mean_speed_1e5_m_s": 2.27, "ballistic_conductance_1e15_S_m2": {"(0001)": 0.48, "(10-10)": 0.208, "(11-20)": 0.213, "(10-11)": 0.349}}, "PBEsol": {"rho_lambda_1e-16_ohm_m2": {"along a": 42.7, "along c": 11.9, "mean": 22.9}, "mean_speed_1e5_m_s": 2.17, "ballistic_conductance_1e15_S_m2": {"(0001)": 0.495, "(10-10)": 0.217, "(11-20)": 0.222, "(10-11)": 0.36}}, "LAK": {"rho_lambda_1e-16_ohm_m2": {"along a": 43.6, "along c": 13.0, "mean": 24.4}, "mean_speed_1e5_m_s": 2.28, "ballistic_conductance_1e15_S_m2": {"(0001)": 0.457, "(10-10)": 0.21, "(11-20)": 0.214, "(10-11)": 0.336}}, "HSE06": {"rho_lambda_1e-16_ohm_m2": {"along a": 49.0, "along c": 14.9, "mean": 27.7}, "mean_speed_1e5_m_s": 2.4, "ballistic_conductance_1e15_S_m2": {"(0001)": 0.4, "(10-10)": 0.185, "(11-20)": 0.189, "(10-11)": 0.295}}, "r²SCAN with spin–orbit coupling": {"rho_lambda_1e-16_ohm_m2": {"along a": 60.4, "along c": 19.2, "mean": 35.3}, "mean_speed_1e5_m_s": 2.41, "ballistic_conductance_1e15_S_m2": {"(0001)": 0.31, "(10-10)": 0.148, "(11-20)": 0.149, "(10-11)": 0.232}}}, "at_0_K": {"Hall_coefficient_1e-10_m3_C": {"r²SCAN": {"equal_mean_free_paths": {"field along a": 7.42, "field along c": 3.56, "mean": 6.13}, "equal_relaxation_times": {"field along a": 1.93, "field along c": 19.4, "mean": 7.76}}}, "largest_change_of_a_component_with_finer_meshes_and_sheets_in_r²SCAN": {"equal_mean_free_paths": {"1e-10_m3_C": 0.006, "percent_of_the_largest_component": 0.1}, "equal_relaxation_times": {"1e-10_m3_C": 0.1, "percent_of_the_largest_component": 0.5}}}, "copper_calculated_likewise": {"Hall_coefficient_at_295_K_1e-10_m3_C": {"with_the_phonons'_scattering": {"r²SCAN": -0.399, "PBEsol": -0.389, "RPBE": -0.477}, "equal_mean_free_paths": {"r²SCAN": -0.357, "PBEsol": -0.358, "LAK": -0.35, "HSE06": -0.375}, "equal_relaxation_times": {"r²SCAN": -0.452, "PBEsol": -0.453, "LAK": -0.444, "HSE06": -0.472}}, "transverse_magnetoresistance_at_100_T_nm_percent": {"r²SCAN": 0.027, "PBEsol": 0.027, "LAK": 0.027, "HSE06": 0.028}}, "structure_in_r²SCAN": {"conventional_cell": {"lengths_A": [7.0939, 7.0939, 7.3242], "angles_deg": [90.0, 90.0, 120.0]}, "primitive_vectors_A": [[7.0939, 0.0, 0.0], [-3.547, 6.1435, 0.0], [0.0, 0.0, 7.3242]], "fractional_sites": [["Zr", 0.0186, 0.4138, 0.25], ["Zr", 0.5862, 0.6047, 0.25], ["Zr", 0.3953, 0.9814, 0.25], ["Zr", 0.4138, 0.0186, 0.75], ["Zr", 0.6047, 0.5862, 0.75], ["Zr", 0.9814, 0.3953, 0.75], ["Pt", 0.0, 0.0, 0.25], ["Pt", 0.0, 0.0, 0.75], ["Pt", 0.3333, 0.6667, 0.5264], ["Pt", 0.3333, 0.6667, 0.9736], ["Pt", 0.6667, 0.3333, 0.4736], ["Pt", 0.6667, 0.3333, 0.0264], ["Al", 0.7438, 0.0, 0.0], ["Al", 0.0, 0.7438, 0.0], ["Al", 0.2562, 0.2562, 0.0], ["Al", 0.7438, 0.0, 0.5], ["Al", 0.0, 0.7438, 0.5], ["Al", 0.2562, 0.2562, 0.5]]}, "notes_on_the_results": {"doubts": ["In HSE06 the program warned of a possible lower state, with a gap or unpaired spins, though true metals can get that warning too. None was searched for.", "In r²SCAN its ρλ differs 3.7-fold between directions, so a polycrystal's Hall coefficient can lie far from this mean."]}, "run_times": ["r²SCAN relaxation of the crystal, with a search for lower electronic states, in our DFT code (18 atoms): 388 s on 32 vCPUs (Intel Xeon).", "r²SCAN Fermi sheets at 295 K, with their orbits in a magnetic field, in our DFT code (18 atoms): 399 s on 16 vCPUs (Intel Xeon).", "r²SCAN Fermi sheets at 0 K, with their orbits in a magnetic field, in our DFT code, 2 runs (18 atoms): 62 to 186 s each on 16 vCPUs (Intel Xeon).", "PBEsol Fermi sheets at 295 K, with their orbits in a magnetic field, in our DFT code, in which at least one calculation stopped for want of memory: 176 s on 16 vCPUs (AMD EPYC 9755).", "PBEsol Fermi sheets at 295 K, with their orbits in a magnetic field, in our DFT code (18 atoms): 22 s on 16 vCPUs (AMD EPYC 9R45).", "LAK Fermi sheets at 295 K, with their orbits in a magnetic field, in our DFT code (18 atoms): 206 s on 16 vCPUs (AMD EPYC 9755).", "HSE06 Fermi sheets at 295 K, with their orbits in a magnetic field, in our DFT code (18 atoms): 214 s on 16 vCPUs (AMD EPYC).", "r²SCAN with spin–orbit coupling Fermi sheets at 295 K, with their orbits in a magnetic field, in our DFT code, in which at least one calculation stopped for want of memory: 1,276 s on 16 vCPUs (Intel Xeon).", "r²SCAN with spin–orbit coupling Fermi sheets at 295 K, with their orbits in a magnetic field, in our DFT code (18 atoms): 185 s on 16 vCPUs (Intel Xeon).", "PBEsol Fermi sheets at 295 K, for the sum over their triangles, in our DFT code (18 atoms): 202 s on 16 vCPUs (AMD EPYC).", "r²SCAN with spin–orbit coupling Fermi sheets at 295 K, for the sum over their triangles, in our DFT code (18 atoms): 861 s on 16 vCPUs (AMD EPYC)."]}